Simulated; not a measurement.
{"formula": "Cr3IrB3", "space_group": "Cmcm", "property": "Bader charges", "method": {"name": "r²SCAN, with Bader's analysis of the density", "program": "our DFT code", "known_error": "In our tests on over 100 crystals, our DFT code's and VASP's mean charges of an element differed by 0.01 e in the median, and by about 0.3 e at most, in perchlorates, where our DFT code's match a calculation with all the electrons."}, "notes": ["Sites are numbered by element in the order of the structure's list, and are given only where an element's atoms differ by 0.05 e or more.", "A Bader charge is not an oxidation state: in a salt it's usually smaller, and in an alloy it also counts how the atoms share the space.", "Our own script averages the atoms' charges, and gives any maximum of the density on a bond between two like atoms of a non-metal or metalloid to those atoms.", "Electrons between the atoms, as in an electride, count as an atom's unless the density has a maximum there.", "The values leave out spin–orbit coupling.", "The remaining notes are on the crystal's structure and ground state.", "r²SCAN puts the magnetic metals Cr, Fe and Co too low in energy beside many of their compounds, so one that has been made can seem unstable, most of all where that element is among its competing phases.", "r²SCAN can give a metal moments that are too large, or that the real one lacks, and can choose the wrong order."], "values": {"mean_charges_e": {"Cr": 0.92, "Ir": -0.95, "B": -0.61}, "charges_of_unlike_sites_e": {"Cr1": 0.84, "Cr2": 0.97, "B1": -0.74, "B2": -0.54}, "mean_basin_volumes_Å3": {"Cr": 9.4, "Ir": 17.1, "B": 7.9}}, "structure": {"cell": {"a": 2.892, "b": 8.418, "c": 11.337}, "sites": [["Cr", "4c", 0, -0.0006, 0.25], ["Cr", "8f", 0, 0.2823, 0.1183], ["Ir", "4a", 0, 0, 0], ["B", "4c", 0, 0.7056, 0.25], ["B", "8f", 0, 0.4136, 0.625]], "relaxed_in": "r²SCAN", "starting_structure": "a guess, made by putting other elements into a known structure and scaling its cell"}, "ground_state": {"method": "r²SCAN", "program": "our DFT code", "energy_above_hull_meV_per_atom": 99, "magnetic_order": "antiferromagnetic"}, "run_times": {"this_property": ["Our DFT code, r²SCAN single point with Bader charges (14 atoms, 648 k-points, spin-polarised): 96 s on 16 vCPUs (AMD EPYC)."]}}